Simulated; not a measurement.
{"formula": "Sc2OCl2", "space_group": "C2/m", "property": "band gap", "method": {"name": "HSE06, without phonons or spin–orbit coupling", "program": "dft", "known_error": "We have no test on such magnets, and in our tests on 44 magnetic insulators of 3d metals HSE06 missed the measured gap by 0.7 eV on average."}, "notes": ["The least direct gap is taken within one spin.", "Coordinates of k are in the reciprocal axes of the conventional cell.", "The remaining notes are on the crystal's structure and ground state.", "r²SCAN+rVV10 can choose the wrong magnetic order, or give one to a crystal that really has none."], "caution": "The crystal's structure or ground state is in some doubt; see the notes after the results.", "values": {"band_gap_eV": 0.59, "gap_type": "indirect, but nearly direct", "valence_top_at": "zone-boundary point k = (1, 0, −0.5)", "conduction_bottom_at": "zone-boundary point k = (0, 0, 0.5)", "least_direct_gap_eV": 0.61, "least_direct_gap_at": "zone-boundary point k = (1, 0, −0.5)"}, "structure": {"cell": {"a": 17.978, "b": 3.545, "c": 6.177, "beta": 96.58}, "sites": [["Sc", "4i", 0.1753, 0, 0.3844], ["Sc", "4i", 0.3219, 0, 0.0936], ["O", "4i", 0.2071, 0, 0.0776], ["Cl", "4i", 0.0898, 0, 0.6917], ["Cl", "4i", 0.4182, 0, 0.798]], "relaxed_in": "r²SCAN+rVV10", "starting_structure": "a calculated one from the Alexandria database"}, "ground_state": {"method": "r²SCAN+rVV10", "program": "dft", "energy_above_hull_meV_per_atom": 13, "band_gap_eV": 0.33, "magnetic_order": "ferrimagnetic", "kind_of_order_is_decided_in_this_method": false}, "notes_on_the_results": {"notes": ["Both edges belong to the spin of the positive moments.", "The remaining notes are on the crystal's structure and ground state.", "The magnetic order is undecided, since a rougher run with opposed spins, which are slight within the atomic spheres, ended near or below parallel spins and wasn't followed up."]}, "run_times": {"this_property": ["HSE06 single point with band energies (10 atoms, 36 k-points, bands at 12 k-points, spin-polarised): 56 s on 16 vCPUs (AMD EPYC)."]}}